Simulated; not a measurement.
{"formula": "GeS2", "space_group": "Fdd2", "property": "Pockels effect", "method": {"name": "r²SCAN perturbation theory for χ⁽²⁾, the Raman tensors and the Born charges, and r²SCAN+rVV10 finite displacements for the vibrations at Γ, in a clamped cell at 0 K and at low optical frequency", "program": "The DFT code, with our own scripts for combining those by Veithen, Gonze and Ghosez's formula", "known_error": "In our tests on ten bulk crystals with gaps over 1.5 eV in r²SCAN, a main entry was typically 16% from the measured one and 0.6 to 1.3 times it, but three or four times off against films of AlN and GaN, and other entries were rougher."}, "notes": ["r is in Voigt's notation, with x, y and z along a, b and c. Symmetry gives the entries that aren't listed, and all change sign in the inverted crystal.", "Each largest value is over all polarisations of the light and directions of the field. The field's sense, which isn't given, is the one that makes r positive, and its parts' signs follow that.", "A field E changes the refractive index n by −n³rE/2.", "The remaining notes are on the crystal's structure and ground state.", "The gap in r²SCAN+rVV10 is typically 20 to 30% too narrow, by our tests."], "values": {"largest_r_pm_per_V": 4.27, "largest_n3r_pm_per_V": 43.1, "largest_n3r_over_the_permittivity_along_the_field_pm_per_V": 6.78, "of_the_largest_r": {"light_polarised": "at θ = 46° from z and φ = 0° from x", "field": "at θ = 57° from z and φ = 0° from x", "electrons_part_pm_per_V": 3.15, "ions_part_pm_per_V": 1.11, "clamped_permittivity_along_the_field": 6.67, "vibrations_that_give_most": [{"frequency_cm-1": 137, "part_pm_per_V": 0.98, "kinetic_energy": "63% on S and 37% on Ge"}, {"frequency_cm-1": 370, "part_pm_per_V": -0.61, "kinetic_energy": "77% on S and 23% on Ge"}]}, "of_the_largest_n3r_over_the_permittivity": {"light_polarised": "at θ = 52° from z and φ = 0° from x", "field": "at θ = 39° from z and φ = 0° from x", "refractive_index": 2.172, "r_pm_per_V": 4.01, "electrons_part_pm_per_V": 3.07, "ions_part_pm_per_V": 0.93, "clamped_permittivity_along_the_field": 6.05, "vibrations_that_give_most": [{"frequency_cm-1": 137, "part_pm_per_V": 0.71, "kinetic_energy": "63% on S and 37% on Ge"}, {"frequency_cm-1": 370, "part_pm_per_V": -0.44, "kinetic_energy": "77% on S and 23% on Ge"}]}, "r_pm_per_V": {"r51": -3.6, "r13": -2.43, "r33": -2.16, "r42": 2.0, "r23": 1.59}, "electrons_parts_pm_per_V": {"r51": -2.52, "r13": -2.19, "r33": -1.62, "r42": 1.38, "r23": 1.15}, "ions_parts_pm_per_V": {"r51": -1.07, "r13": -0.24, "r33": -0.54, "r42": 0.63, "r23": 0.44}, "refractive_indices_for_light_polarised": {"along a": 2.235, "along b": 2.278, "along c": 2.081}}, "measured": ["Measured: refractive index 2.25 (orthorhombic, single crystal, least principal value, yellow light).", "Measured: refractive index 2.3 (orthorhombic, single crystal, greatest principal value, yellow light)."], "structure": {"cell": {"a": 11.76, "b": 22.523, "c": 6.891}, "sites": [["Ge", "8a", 0, 0, 0], ["Ge", "16b", 0.1241, 0.1124, 0.2663], ["S", "16b", 0.0498, 0.4258, 0.3033], ["S", "16b", 0.0597, 0.3717, 0.8171], ["S", "16b", 0.0908, 0.2712, 0.4115]], "relaxed_in": "r²SCAN+rVV10", "starting_structure": "a calculated one from the Materials Project"}, "ground_state": {"method": "r²SCAN+rVV10", "program": "dft", "energy_above_hull_meV_per_atom": 7, "magnetic_order": "none"}, "notes_on_the_results": {"notes": ["The electrons' response keeps r²SCAN's own gap, which is about 2.8 eV on its k-mesh, though a mesh can miss the band edges. The cell is clamped, as above its acoustic resonances, so the part that a piezoelectric strain adds is left out.", "The product n³r is largest for about the same light and field as r.", "The remaining notes are on the crystal's structure and ground state.", "The crystal lies 7 meV per atom above another structure of this formula, a measured one (COD 1528803) in space group I-42d."]}, "run_times": {"this_property": ["r²SCAN DFPT Raman tensors and χ⁽²⁾ with their ground state (18 atoms, 20 k-points, 192-point k-mesh for the field's response in a reduced basis): 34 min on 16 vCPUs (AMD EPYC).", "r²SCAN+rVV10 finite-difference Γ-point phonons with their ground state (18 atoms, 32 k-points): 59 s on one H100 GPU.", "r²SCAN DFPT permittivity and Born charges with their ground state (18 atoms, 32 k-points, 432-point k-mesh for the field's response in a reduced basis): 5.5 min on 16 vCPUs (AMD EPYC).", "Together these used 11 vCPU-hours and 59 s of an H100."]}}